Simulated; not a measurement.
{"formula": "Li10Se4S", "space_group": "R-3m", "property": "Bader charges", "method": {"name": "r²SCAN, with Bader's analysis of the density", "program": "our DFT code", "known_error": "In our tests on over 100 crystals, our DFT code's and VASP's mean charges of an element differed by 0.01 e in the median, and by about 0.3 e at most, in perchlorates, where our DFT code's match a calculation with all the electrons."}, "notes": ["A Bader charge is not an oxidation state: in a salt it's usually smaller, and in an alloy it also counts how the atoms share the space.", "Our own script averages the atoms' charges, and gives any maximum of the density on a bond between two like atoms of a non-metal or metalloid to those atoms.", "The remaining notes are on the crystal's structure and ground state.", "The gap in r²SCAN is typically 20 to 30% too narrow, by our tests."], "structure": {"cell": {"a": 4.192, "c": 51.313}, "sites": [["Li", "6c", 0, 0, 0.0479], ["Li", "6c", 0, 0, 0.1499], ["Li", "6c", 0, 0, 0.2511], ["Li", "6c", 0, 0, 0.3484], ["Li", "6c", 0, 0, 0.4492], ["Se", "6c", 0, 0, 0.2005], ["Se", "6c", 0, 0, 0.3986], ["S", "3a", 0, 0, 0]], "relaxed_in": "r²SCAN", "starting_structure": "a calculated one from the Alexandria database"}, "values": {"mean_charges_e": {"Li": 0.88, "Se": -1.75, "S": -1.77}, "mean_basin_volumes_Å3": {"Li": 3.7, "Se": 45.4, "S": 41.9}}, "ground_state": {"method": "r²SCAN", "program": "our DFT code", "energy_above_hull_meV_per_atom": 4, "magnetic_order": "none"}, "run_times": {"this_property": ["Our DFT code, r²SCAN single point with Bader charges (15 atoms, 196 k-points): 15 s on 4 vCPUs (Intel Xeon)."]}}